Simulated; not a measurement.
{"formula": "Mg8Ga3Ge2", "space_group": "Cmmm", "property": "optical response and colour of a metal", "method": {"name": "r²SCAN", "program": "dft", "known_error": "In our tests on 21 metals, its reflectance near 633 nm missed the measured one by 4 percentage points in the median, but by 19 to 28 in copper, TiN and AuAl₂, and in an earlier test by 38 in VN."}, "notes": ["The spectrum is that of independent particles, without local fields or spin–orbit coupling. The free electrons' damping isn't calculated, but taken as 0.1 eV. The transitions between bands are smeared by 0.1 eV, and their lifetimes, which would smooth peaks and dips, are left out.", "A reflectance is a flat surface's at normal incidence, and the colour is that of its mirror reflection in daylight. They and ε are means over polarisations. The film is free-standing and has that mean ε, and the sunlight is AM1.5G. The sphere is far smaller than the wavelength, and a value for a range is a mean over photon energy.", "The lowest plasmon is taken as the first energy at which ε₁ rises through zero with an ε₂ under 2, or under 5 if that zero is sharp. The strongest peak of energy loss can lie far higher. Over 8 eV ε₁ often grazes zero, so the plasmon can be many eV wide, and another zero could have counted. Its energy hasn't been tested against measurement."], "values": {"unscreened_plasma_energy_of_free_electrons_eV": 2.9, "least_unscreened_plasma_energy_over_polarisations_eV": 1.51, "polarisation_of_plasmon_and_onset": "along c", "lowest_plasmon_eV": 12.91, "interband_onset_eV": null, "reflectance_percent": {"450 nm": 61, "550 nm": 59, "633 nm": 56, "650 nm": 56}, "permittivity_at_633_nm": {"ε1": 7.2, "ε2": 30}, "interband_ε2": {"0.5 eV": 43, "0.75 eV": 21, "1 eV": 28, "1.25 eV": 27, "1.5 eV": 26, "2 eV": 29, "3 eV": 25, "5 eV": 3.8}, "colour_CIELAB": {"L*": 81, "a*": -1, "b*": -2, "C*": 3}, "sunlight_absorbed_by_an_opaque_piece_percent": 42, "daylight_through_a_10_nm_film_percent": 14, "width_of_hyperbolic_range_eV": 0.22, "absorption_of_a_small_sphere_in_water_um2_per_um3": {"400 to 700 nm": 9.2, "700 to 1350 nm": 4.2}, "mean_interband_ε2_from_800_to_2500_nm": 27}, "structure": {"cell": {"a": 9.098, "b": 13.277, "c": 4.503}, "sites": [["Mg", "4i", 0, 0.1214, 0], ["Mg", "4i", 0, 0.365, 0], ["Mg", "8q", 0.2466, 0.1289, 0.5], ["Ga", "2c", 0.5, 0, 0.5], ["Ga", "4g", 0.2533, 0, 0], ["Ge", "4j", 0, 0.2465, 0.5]], "relaxed_in": "r²SCAN", "starting_structure": "a calculated one from the Alexandria database"}, "ground_state": {"method": "r²SCAN", "program": "dft", "energy_above_hull_meV_per_atom": 67, "magnetic_order": "none"}, "notes_on_the_results": {"notes": ["The free electrons' plasma energy is 2.90 eV (3.1 along a, 1.5 along b and 3.6 along c). The plasmon is given for light polarised along c, where the crystal conducts best. That polarisation's ε₁ first rises through zero at 1.19 eV, but with an ε₂ of 21 that is too damped to count as a plasmon. The lowest zero that is sharp, or has little loss, is the plasmon at 12.91 eV.", "Up to 8 eV, the mean ε₂ of the transitions between bands has a local peak of 30 at 1.8 eV. For light polarised along c, the ε₂ of the transitions between bands is already over 1 at 0.3 eV, the lowest energy that is looked at, so no onset is given. A clear window, in which it stays under 1 just above the plasmon, is looked for only where the plasmon lies under 5 eV.", "At 633 nm, depending on the polarisation, it reflects 57% along a, 60% along b and 51% along c, a contrast of 10 points by the unrounded values.", "The absorption of a small sphere of it in water has no strong, clear peak between 0.5 and 5 eV, but rises to 77 μm² per μm³ by 5 eV. The sphere's plasmon needs ε₁ near −3.5 and a small ε₂.", "From 0.54 eV to 0.76 eV the crystal is hyperbolic: ε₁ is negative for one polarisation and positive for another, and in both larger in size than ε₂. The loss matters least at 0.68 eV, where ε is −3.1 + 29i along a, 31 + 21i along b and −37 + 30i along c. Its lower end is set by the negative ε₁, and just beyond it ε is −63 + 64i along c. Its upper end is set by the negative ε₁, and just beyond it ε is −22 + 23i along c."]}, "run_times": {"this_property": ["r²SCAN single point with independent-particle optics (13 atoms, 240 k-points, 120-point k-mesh for the optics, 152 bands, k·p interpolation between the k-points): 2.7 min on 4 vCPUs (AMD EPYC)."]}}